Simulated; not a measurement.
{"formula": "La2AtBr5", "space_group": "Pm", "property": "refractive index and optical absorption", "method": {"name": "r²SCAN+rVV10 by independent particles, moved to HSE06's gap, without excitons, local fields, phonons or spin–orbit coupling", "program": "dft", "known_error": "In our tests on 54 crystals with direct gaps over 1.2 eV, it missed the refractive index measured below the gap by 3% on average, while Abbe numbers were about a quarter too high, and absorption near the edge was often only half the measured."}, "notes": ["If p, d or f levels of At form a band edge, spin–orbit coupling mixes them, which can brighten a weak or forbidden transition, though not one that parity forbids. r²SCAN+rVV10 misplaces the f levels of La, so the transitions from or to them are unreliable.", "The onsets rest on HSE06's gap, which is too narrow in such halides, and leave out excitons, which lower a real edge and so take back part of that error. In our tests on five, that gap lay from 1.5 eV under the measured edge of absorption to 0.3 above it.", "The remaining notes are on the crystal's structure and ground state.", "Nearly all the compounds of At from which the hull is built are copies of like elements' compounds, so a missing competing phase is likelier than usual.", "Spin–orbit coupling, left out unless a result names it, is strong in At. In our r²SCAN tests it raised four astatides' formation energies by 0.2 eV per At atom, lowered KAtF₄'s by as much, and narrowed the astatides' gaps by up to 0.9 eV.", "The gap of a halide in r²SCAN+rVV10 is typically 25 to 35% too narrow, by our tests.", "With spin–orbit coupling a gap in r²SCAN+rVV10 is usually too narrow, so it needn't be nearer the real one than the gap without."], "caution": "Some of these results are doubtful; see the notes after them.", "values": {"refractive_index_at_long_wavelengths": 2.11, "electronic_permittivity": 4.47, "refractive_index_at_589_nm": 2.19, "refractive_index_at_589_nm_by_polarisation": {"at 3° from a": 2.14, "nearly perpendicular to the ab plane": 2.2, "along b": 2.22}, "birefringence_at_long_wavelengths": 0.067, "birefringence_at_589_nm": 0.079, "abbe_number": 20, "onset_of_direct_absorption_at_1_per_μm_eV": 4.04, "onset_above_band_gap_eV": 0.15, "onset_of_direct_absorption_at_10_per_μm_eV": 4.17, "direct_absorption_at_589_nm_per_μm": 0, "efficiency_of_an_ideal_solar_cell_0.5_μm_thick_by_direct_absorption_percent": 0.0}, "structure": {"cell": {"a": 7.896, "b": 4.532, "c": 8.208, "beta": 117}, "sites": [["La", "1a", 0, 0, 0], ["La", "1b", 0.342, 0.5, 0.6676], ["At", "1a", 0.4178, 0, 0.4026], ["Br", "1a", 0.0633, 0, 0.6292], ["Br", "1a", 0.5783, 0, 0.9394], ["Br", "1b", 0.2718, 0.5, 0.0094], ["Br", "1b", 0.7733, 0.5, 0.7396], ["Br", "1b", 0.9733, 0.5, 0.2477]], "relaxed_in": "r²SCAN+rVV10", "starting_structure": "a guess, made by putting other elements into another crystal's structure, with its cell estimated from like compounds, by learned potentials and a fit to DFT's volumes"}, "ground_state": {"method": "r²SCAN+rVV10", "program": "dft", "energy_above_hull_meV_per_atom": 14, "magnetic_order": "none"}, "notes_on_the_results": {"notes": ["Every transition is moved up by 0.85 eV, which makes the least direct gap 3.89 eV, as in HSE06. That is also its band gap.", "The transition across r²SCAN+rVV10's least direct gap, at Γ, is weak: its Kane energy 2|p|²/m is 0.01 eV, as a mean over polarisations. The first transition at that point whose mean Kane energy is 1 eV or more lies 2.16 eV higher.", "The polarisations' onsets lie close together: their spread, from where one reaches 1 per μm to where all do, is 0.07 eV.", "Up to 11 eV, the mean ε₂, smoothed by 0.1 eV, has peaks of 2.3 at 4.3 eV and 7.4 at 6.9 eV.", "Spin–orbit coupling, which is left out, narrows the least direct gap by 0.58 eV, and may move the onsets by as much."]}, "run_times": {"this_property": ["HSE06 single point with band energies (8 atoms, 24 k-points, bands at 5 k-points): 30 s on 16 vCPUs (Intel Xeon).", "r²SCAN+rVV10 single point with independent-particle optics, 2 runs (8 atoms, 64 k-points): 91 s (1 k-point for the optics, 43 empty bands) and 11 min (70 empty bands, k·p interpolation between the k-points) on 4 vCPUs (Intel Xeon).", "Together these used 57 vCPU-minutes."]}}